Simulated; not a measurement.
{"formula": "Y8C3O", "space_group": "R-3m", "property": "surface energy and work function", "of": {"face": "(1 0 -1 7)", "terminations": ["2 Y, with CO at 0.47 Å and 2 Y at 1.19 Å beneath it as cut", "2 Y, with 2 Y at 1.19 Å beneath it as cut"]}, "method": {"name": "r²SCAN+rVV10 on a slab", "program": "dft", "known_error": "In our r²SCAN tests, work functions were 0.2 eV too low on average and up to 0.7 (37 faces of 16 crystals), and five elements' mean surface energies within 21% of measurement; compounds' are untested."}, "notes": ["The surface stress is rough: in our test on one face of a metal, it went from 0.8 to 1.9 N/m with the mesh and the thickness.", "Layers, chains or molecules can stay where the learned potential left them, with forces under the limit, so the outer atoms' moves are unsure.", "The cut isn't flat, but goes round some atoms.", "The cut breaks 9.0 Y–Y (3.41 to 3.60 Å), 2.7 Y–C (2.46 to 2.48 Å) and 2.7 Y–O (2.48 Å) bonds per nm², for the two new faces together.", "The slab's two sides differ, so its energy and stress are their means, and any pair of numbers is in the order of the terminations.", "The slab is bare and stoichiometric. A learned potential (PET-OMat) chose its cut and starting positions, from which r²SCAN+rVV10 relaxed it, with its middle held. A reconstruction may have been missed, and no other thickness was tried."], "structure": {"cell": {"a": 7.144, "c": 17.939}, "sites": [["Y", "6c", 0, 0, 0.2438], ["Y", "18h", 0.1653, 0.8347, 0.0913], ["C", "9d", 0.5, 0, 0.5], ["O", "3b", 0, 0, 0.5]], "relaxed_in": "r²SCAN+rVV10", "starting_structure": "a calculated one from the Alexandria database", "slab": {"atoms": 60, "thickness_A": 11.8, "surface_cell": {"a": 7.14, "b": 16.03, "gamma": 102.9}}}, "values": {"mean_surface_energy_J_per_m2": 1.42, "work_function_eV": [3.58, 3.54], "mean_tensile_surface_stress_averaged_over_directions_N_per_m": 0.8, "outer_atoms_move_out_from_slab_middle_A": [{"Y": 0.01}, {"Y": -0.12}]}, "ground_state": {"method": "r²SCAN+rVV10", "program": "dft", "energy_above_hull_meV_per_atom": 29, "magnetic_order": "none"}, "notes_on_the_results": {"notes": ["Another cut of this face gives 1.58 J/m², as the mean of its two sides."]}, "run_times": {"this_property": ["The learned potential PET-OMat, first guess at the structure, which DFT may not use (12 atoms): 8 s on 4 vCPUs (AMD EPYC).", "The learned potential PET-OMat, screening and relaxations of candidate slabs, 3 runs (at most 112 atoms): from 69 s (1 face) to 2.9 min (12 faces) on 16 vCPUs (AMD EPYC), summing to 5.3 min.", "r²SCAN+rVV10 relaxation in a fixed cell, 4 runs (cell with vacuum): from 31 s (24 atoms, 36 k-points, 6 steps) to 6.9 min (60 atoms, 18 k-points, 11 steps) on 16 vCPUs (Intel Xeon), summing to 16 min.", "r²SCAN+rVV10 single point, 7 runs: from 9 s (24 atoms, 64 k-points, cell with vacuum) to 5.1 min (60 atoms, 32 k-points, cell with vacuum) on 16 vCPUs, summing to 14 min.", "Together these used 9.4 vCPU-hours.", "These runs were for 4 cuts of its faces together."]}}